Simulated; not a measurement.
{"formula": "ZnSnAs2", "space_group": "I-42d", "property": "Pockels effect", "method": {"name": "r²SCAN perturbation theory for χ⁽²⁾, the Raman tensors and the Born charges, and r²SCAN+rVV10 finite displacements for the vibrations at Γ, in a clamped cell at 0 K and at low optical frequency", "program": "The DFT code, with our own scripts for combining those by Veithen, Gonze and Ghosez's formula", "known_error": "The error of these figures isn't known, since our tests against measurement counted no such run."}, "notes": ["The values leave out spin–orbit coupling.", "The remaining notes are on the crystal's structure and ground state.", "The ground state's two gaps alone don't show whether spin–orbit coupling has inverted the bands."], "caution": "Some of these results are doubtful; see the notes after them.", "structure": {"cell": {"a": 5.84, "c": 11.715}, "sites": [["Zn", "4a", 0, 0, 0], ["Sn", "4b", 0, 0, 0.5], ["As", "8d", 0.2262, 0.25, 0.125]], "relaxed_in": "r²SCAN+rVV10", "starting_structure": "a measured one from the Crystallography Open Database"}, "values": {"largest_r_pm_per_V": null, "largest_n3r_pm_per_V": null, "largest_n3r_over_the_permittivity_along_the_field_pm_per_V": null}, "ground_state": {"method": "r²SCAN+rVV10", "program": "dft", "energy_above_hull_meV_per_atom": 0, "magnetic_order": "none"}, "notes_on_the_results": {"notes": ["This run failed a check, so its figures are only in these notes, as calculated, and aren't given as values. In r²SCAN+rVV10 the least direct gap is only 0.37 eV, which is too small for us to rely on a response of third order. The response to a field didn't converge with the k-points. The DFT code puts the error of ε∞ at 3.9.", "The electrons' response keeps r²SCAN's own gap, which is about 0.4 eV on its k-mesh, though a mesh can miss the band edges. The cell is clamped, as above its acoustic resonances, so the part that a piezoelectric strain adds is left out.", "r in pm/V, with its electrons' and its ions' parts in brackets, and x, y and z along a, b and c: r₆₃ = −3.89 (−5.52, +1.63), r₄₁ = −3.89 (−5.52, +1.63), and symmetry gives the rest.", "The largest coefficient for any polarisation of the light and direction of the field is 4.49 pm/V, for light polarised at θ = 55° from z and φ = 45° from x, and a field at θ = 55° from z and φ = 45° from x. The clamped permittivity along that field is 15.8.", "Of that coefficient, taken as positive, the electrons give +6.37 pm/V and the ions −1.88. The ions' largest parts come from the vibrations at 232 cm⁻¹ (−1.18 pm/V, with its kinetic energy 56% on As, 30% on Sn and 14% on Zn) and 231 cm⁻¹ (−0.64 pm/V, with 62% on As and 32% on Sn).", "The electrons' refractive index n at low frequency is 3.704 for light polarised across c and 3.704 along it. A field E changes the refractive index n by −n³rE/2.", "The product n³r reaches 228 pm/V, for about the same light and field as r.", "The ratio of n³r to the clamped permittivity along the field reaches 14.4 pm/V, for about the same light and field as r.", "The k-points, the basis and the real-space grids leave an error of up to about 16% of the largest entry of χ⁽²⁾ or of the Raman tensors. That is the program's own bound, whose part from the k-points was 2 to 25 times the true error in our tests.", "The remaining notes are on the crystal's structure and ground state.", "In r²SCAN+rVV10, a gap as narrow as this crystal's is often half the real one, or less."]}, "run_times": {"this_property": ["r²SCAN DFPT Raman tensors and χ⁽²⁾ with their ground state (8 atoms, 4×4×4 k-mesh, 2,016-point k-mesh for the field's response in a reduced basis): 40 min on 32 vCPUs (AMD EPYC).", "r²SCAN+rVV10 finite-difference Γ-point phonons with their ground state (8 atoms, 200 k-points): 3.3 min on 16 vCPUs (Intel Xeon).", "r²SCAN DFPT permittivity and Born charges with their ground state, 2 runs (8 atoms): 29 min (200 k-points, 7,488-point k-mesh for the field's response in a reduced basis) and 57 min (800 k-points, 13,600-point k-mesh for the field's response in a reduced basis) on 32 vCPUs (AMD EPYC).", "Together these used 68 vCPU-hours."]}}